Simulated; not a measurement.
{"formula": "Ba2TiNbS6", "space_group": "R-3m", "property": "elastic stiffness", "method": {"name": "r²SCAN, from the stresses under small strains with the atoms relaxed, at 0 K", "program": "dft", "known_error": "In our tests of r²SCAN on semiconductors and insulators without moments, the bulk modulus was typically 6% from the measured one (167 crystals), and the shear modulus 4%, mostly too high (57). The strained cells have tetrahedra with Blöchl's correction."}, "caution": "Some of these results are doubtful; see the notes after them.", "structure": {"cell": {"a": 6.875, "c": 34.123}, "sites": [["Ba", "6c", 0, 0, 0.1226], ["Ba", "6c", 0, 0, 0.2938], ["Ti", "6c", 0, 0, 0.4187], ["Nb", "3a", 0, 0, 0], ["Nb", "3b", 0, 0, 0.5], ["S", "18h", 0.1656, 0.8344, 0.2095], ["S", "18h", 0.1661, 0.8339, 0.6256]], "relaxed_in": "r²SCAN", "starting_structure": "a calculated one from the Alexandria database"}, "values": {"bulk_modulus_GPa": null, "shear_modulus_GPa": null, "young_modulus_GPa": null, "poisson_ratio": null, "elastically_stable": null, "elastic_constants_GPa": null, "density_g_per_cm3": 4.34}, "ground_state": {"method": "r²SCAN", "program": "dft", "energy_above_hull_meV_per_atom": 27, "magnetic_order": "none"}, "notes_on_the_results": {"notes": ["A strain of about 1% moves atoms by up to 0.26 Å, too far for the stresses to be taken as linear in it, so there are no reliable elastic constants. The crystal is very soft along that motion, or unstable. Atoms of the site S2, counting that element's sites in the structure's order, move furthest, one of them roughly along [1−2−1], under the strain ε₃ = −1%, ε₄ = −0.8%, ε₅ = +1.3% (x along a and y in the plane of a and b).", "A linear fit to the stresses all the same gives, in GPa, C₁₁ = 99.1, C₁₂ = 41.7, C₁₃ = 33.4, C₃₃ = 127, C₄₄ = −27.9, C₁₄ = 8.5 (atoms relaxed under strains of about 1%, x along a and y in the plane of a and b). By those the crystal would be mechanically unstable, but such a fit can't show that it is. These numbers may be far off, and don't count as results.", "The remaining notes are on the crystal's structure and ground state.", "Another structure of this formula, one from our own calculations in space group P-3m1, lies 27 meV per atom below the crystal.", "In r²SCAN, a gap as narrow as this crystal's is often half the real one, or less."]}, "run_times": {"this_property": ["r²SCAN relaxation in a fixed cell for the elastic constants, 4 runs (20 atoms, 10×10×10 k-mesh): from 1.8 min (8 steps) to 6.5 min (11 steps) on 16 vCPUs, summing to 13 min."]}}